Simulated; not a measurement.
{"formula": "In3AlAs4", "space_group": "P-43m", "property": "dielectric response", "method": {"name": "r²SCAN perturbation theory for the field, and r²SCAN+rVV10 finite displacements for the vibrations, at 0 K", "program": "dft", "known_error": "In our tests against measurements, in r²SCAN, electronic permittivities of main-group and closed-shell compounds were typically 4% too high (65 crystals), and static ones under 20 were 4% off (85, mostly measured at room temperature)."}, "notes": ["In our tests on crystals that have gaps under 1.5 eV and no Pb or Bi, the electronic permittivity was up to 40% off.", "The indices and the reflectance, at normal incidence, hold well below the gap and above the vibrations, and the polarisability is by Clausius and Mossotti's relation.", "Tensors have x along a and y in the plane of a and b, and a Born tensor is that of the atom at its site's listed position, with a row for each direction of the field.", "The listed frequencies are harmonic, at Γ and transverse, with each degenerate set given once. Stability away from Γ wasn't calculated.", "The static permittivity is for a cell that keeps its shape, so it leaves out any part from a piezoelectric strain."], "caution": "Some of these results are doubtful; see the notes after them.", "values": {"static_permittivity": 13.6, "electronic_permittivity": 11.0, "ionic_permittivity": 2.64, "refractive_index": 3.31, "principal_refractive_indices": [3.31, 3.31, 3.31], "birefringence": 0.0, "reflectance_below_the_gap": 0.287, "electronic_polarisability_Å3_per_formula_unit": 39.1, "static_permittivity_tensor": [[13.6, 0, 0], [0, 13.6, 0], [0, 0, 13.6]], "electronic_permittivity_tensor": [[11.0, 0, 0], [0, 11.0, 0], [0, 0, 11.0]], "born_charges_e": [{"site": "In", "mean": 2.56, "tensor": [[2.35, 0, 0], [0, 2.66, 0], [0, 0, 2.66]]}, {"site": "Al", "mean": 2.12}, {"site": "As", "mean": -2.45, "tensor": [[-2.45, -0.09, -0.09], [-0.09, -2.45, -0.09], [-0.09, -0.09, -2.45]]}], "infrared_active_frequencies_cm-1": [72, 193, 215, 334], "permittivity_that_each_adds": [0.16, 0.45, 1.4, 0.63], "other_optical_frequencies_cm-1": [52, 203, 206, 221], "highest_polar_longitudinal_frequency_cm-1": 344}, "structure": {"cell": {"a": 5.972}, "sites": [["In", "3c", 0, 0.5, 0.5], ["Al", "1a", 0, 0, 0], ["As", "4e", 0.2391, 0.2391, 0.2391]], "relaxed_in": "r²SCAN+rVV10", "starting_structure": "an ordered model of a disordered alloy, made by putting other elements into a structure from the Materials Project or the Crystallography Open Database and relaxing it with the learned potential PET-OMat"}, "ground_state": {"method": "r²SCAN+rVV10", "program": "dft", "energy_above_hull_meV_per_atom": 8, "magnetic_order": "none"}, "notes_on_the_results": {"notes": ["The least direct gap is only 0.75 eV in r²SCAN, whose gaps are usually too narrow, so the electronic permittivity and the figures that follow from it may be too large. In our tests r²SCAN's ε∞ was 7% above measurement in GaAs, but 29% in Cu₂O, whose band edge has d states.", "Of the 2.64 that the ions add to the mean permittivity, 1.40 comes from the vibration at 215 cm⁻¹ (kinetic energy 66% As and 34% In), 0.63 from that at 334 cm⁻¹ (81% Al and 18% As) and 0.45 from that at 193 cm⁻¹ (67% In and 29% As). The lowest vibration that adds 0.1 or more is at 72 cm⁻¹ (47% In, 42% As and 11% Al), and adds 0.16. The polar vibrations' mean frequency, weighted by what each adds and taken over inverse squares, is 182 cm⁻¹.", "The lowest optical vibration's kinetic energy is 68% In and 32% As, and the highest one's 81% Al and 18% As.", "The remaining notes are on the crystal's structure and ground state.", "At its size, the gap in r²SCAN+rVV10 is typically 20 to 40% too narrow, by our tests, and can be under half the real one."]}, "run_times": {"this_property": ["r²SCAN+rVV10 finite-difference Γ-point phonons with their ground state (8 atoms, 256 k-points): 40 s on 16 vCPUs (AMD EPYC).", "r²SCAN DFPT permittivity and Born charges with their ground state (8 atoms, 256 k-points, 256-point k-mesh for the density and further k-points of its own for the field's response): 22 s on 16 vCPUs (AMD EPYC).", "Together these used 17 vCPU-minutes."]}}